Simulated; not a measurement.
{"formula": "SrMgAgZn2", "space_group": "Imm2", "property": "plasma frequency and Fermi velocity", "method": {"name": "r²SCAN", "program": "The DFT code and BoltzTraP2 26.3.1", "known_error": "In our tests on 28 metals, its plasma frequencies missed the measured ones by 13% in the median and were mostly too high, most of all in the magnets Fe and FeSn, at 1.7 and 2.6 times the measured."}, "notes": ["BoltzTraP2 interpolated the bands from 787 irreducible k-points. The sums over the Fermi surface are at 300 K, without spin–orbit coupling. The plasma frequency is Drude's, unscreened. All electrons are taken to have one mean free path λ, which isn't calculated. Correlations that make electrons heavier are left out."], "structure": {"cell": {"a": 4.25, "b": 4.368, "c": 12.056}, "sites": [["Sr", "2a", 0, 0, 0], ["Mg", "2b", 0, 0.5, 0.2521], ["Ag", "2a", 0, 0, 0.6097], ["Zn", "2a", 0, 0, 0.3882], ["Zn", "2b", 0, 0.5, 0.754]], "relaxed_in": "r²SCAN", "starting_structure": "a calculated one from the Alexandria database"}, "values": {"plasma_frequency_eV": 5.94, "rms_fermi_velocity_1e5_m_per_s": 7.55, "resistivity_times_mean_free_path_1e-16_ohm_m2": 11.3, "lowest_plasma_frequency_eV": 5.54, "highest_plasma_frequency_eV": 6.19, "resistivity_times_mean_free_path_along_best_axis_1e-16_ohm_m2": 9.99, "resistivity_times_mean_free_path_along_worst_axis_1e-16_ohm_m2": 14.4}, "ground_state": {"method": "r²SCAN", "program": "dft", "energy_above_hull_meV_per_atom": 44, "magnetic_order": "none"}, "notes_on_the_results": {"notes": ["The plasma frequency is 6.19 eV along a, 6.06 along b and 5.54 along c, with a root mean square of 5.94. On their own k-mesh, these sums have 0.53 states per eV and atom at the Fermi level.", "The resistivity times λ is 9.99 × 10⁻¹⁶ Ω m² along a, 10.4 along b and 14.4 along c, with a harmonic mean of 11.3."]}, "run_times": {"this_property": ["r²SCAN single point with band energies, 4 runs (5 atoms, 392 k-points): from 21 s (bands at 143 k-points) to 33 s (bands at 320 k-points) on 4 vCPUs (AMD EPYC), summing to 1.9 min.", "r²SCAN single point with band energies (5 atoms, 392 k-points, bands at 787 k-points): 14 s on 16 vCPUs (AMD EPYC).", "BoltzTraP2, band interpolation and Boltzmann transport, 3 runs (5 atoms, 5 bands): from 15 s (143 irreducible k-points) to 17 s (306 irreducible k-points) on 4 vCPUs (AMD EPYC), summing to 48 s.", "Together these used 15 vCPU-minutes."]}}